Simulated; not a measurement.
{"formula": "YMgAg2", "space_group": "Fm-3m", "property": "orbital make-up of the electronic states", "method": {"name": "r²SCAN, with Löwdin's projections of the states", "program": "our DFT code", "known_error": "In our tests on 61 crystals, our DFT code and VASP agreed within 0.05 eV on a centre and 1 point on a share nine times in ten, but another choice of orbitals often changes a share by 10 to 60% of itself, and typically moves a centre by 0.1 eV, or by 0.3 for an early metal's d and 0.7 for a metal's p."}, "notes": ["Our DFT code projects the states on free atoms' orbitals, made orthogonal by Löwdin's method, and our own script averages over energy, so counts and shares are approximate.", "A shell's centre is the mean energy of the middle 80% of its filled states, over all its element's atoms, and its marks are the means around their 10% and 90% points. Its count includes its share of the bonds, so a formally empty shell has one too.", "Energies are from the Fermi level, and states are counted down to −12 eV, or −17 for Y 4d. A shell may have gaps between its marks, so its centre is a mean and needn't be a level. Weight in a distant band can pull a mark far out, and the centre too.", "Densities of states are of both spins, and are converged to about 5%, except beside narrow peaks and in dips. Those at the Fermi level are averaged over about 0.1 eV, so beside a steep edge they take in its tail.", "The rest of the states lies in shells that aren't named, such as most elements' outer s, or in no orbital, as between the atoms. Most metals' empty p shells aren't projected on, so their neighbours' counts and shares take in part of that weight.", "The d shell of Y is wide enough to take in part of the neighbours' states, so its weight in the filled states and at the Fermi level can be too high."], "values": {"filled_shells": {"Y 4d": {"electrons_per_atom": 2.5, "centre_eV": -1.91, "lower_mark_eV": -5.4, "upper_mark_eV": -0.2}, "Ag 4d": {"electrons_per_atom": 9.8, "centre_eV": -5.16, "lower_mark_eV": -5.6, "upper_mark_eV": -4.6}}, "states_at_the_fermi_level_per_eV_per_atom": 0.65, "mean_states_per_eV_per_atom_in_ranges_from_the_fermi_level": {"−1.5 to 0 eV": 0.44, "−0.3 to 0 eV": 0.71, "0 to 0.3 eV": 0.66, "0 to 1.5 eV": 0.4}, "shares_at_the_fermi_level_percent": {"Y 4d": 58, "Ag 4d": 4, "the rest": 38}, "states_at_the_fermi_level_per_eV_per_atom_of_its_element": {"Y 4d": 1.51, "Ag 4d": 0.057}}, "structure": {"cell": {"a": 6.964}, "sites": [["Y", "4a", 0, 0, 0], ["Mg", "4b", 0.5, 0.5, 0.5], ["Ag", "8c", 0.25, 0.25, 0.25]], "relaxed_in": "r²SCAN", "starting_structure": "a calculated one from the Materials Project"}, "ground_state": {"method": "r²SCAN", "program": "our DFT code", "energy_above_hull_meV_per_atom": 0, "magnetic_order": "none"}, "notes_on_the_results": {"notes": ["Within 1.5 eV of the Fermi level the density of states, per eV and atom and averaged over about 0.1 eV, is highest (0.73) at −0.20 eV. It stays above half of that from −0.72 to +0.47 eV. Within 1.5 eV of the Fermi level it is lowest (0.24) at +0.90 eV."]}, "run_times": {"this_property": ["Our DFT code, r²SCAN single point with density of states (4 atoms, 9×9×9 k-mesh, 16×16×16 k-mesh for the density of states): 12 s on 4 vCPUs (AMD EPYC)."]}}